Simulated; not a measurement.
{"formula": "Sr2GaBiP", "space_group": "P2_1/m", "property": "electric field gradients and quadrupole couplings", "method": {"name": "r²SCAN+rVV10", "program": "dft", "known_error": "In our tests on 74 crystals, 83 quadrupole couplings of various elements lay typically 10% from the measured ones, and within 25% four times in five, though small ones can be far off."}, "notes": ["The gradients are for atoms at rest. Vzz is the tensor's principal value of largest size. A coupling is the size of eQVzz/h, for the isotope's tabulated quadrupole moment Q (Stone, IAEA, INDC(NDS)-0833, 2021, and for Bi arXiv:2503.19488). A site's number counts its element's sites in the structure's order. The gradients are calculated with harder PAW data than usual, which can change the gradients at elements other than Bi by about a tenth.", "Spin–orbit coupling is left out, which can move the gradients at and beside Bi. In our tests it moved some heavy elements' by next to nothing, and Bi's in Bi₂Se₃ by over half."], "caution": "Some of these results are doubtful; see the notes after them.", "values": {"sites": {"Sr1": {"Vzz_1e21_V_per_m2": 7.04, "asymmetry": 0.14, "isotope": "87Sr", "quadrupole_coupling_size_MHz": 51.9, "highest_NQR_line_MHz": 8.64}, "Sr2": {"Vzz_1e21_V_per_m2": -2.56, "asymmetry": 0.73, "isotope": "87Sr", "quadrupole_coupling_size_MHz": 18.8, "highest_NQR_line_MHz": 3.0}, "Ga": {"Vzz_1e21_V_per_m2": -7.39, "asymmetry": 0.09, "isotope": "69Ga", "quadrupole_coupling_size_MHz": 30.6, "highest_NQR_line_MHz": 15.3}, "Bi": {"Vzz_1e21_V_per_m2": -40.0, "asymmetry": 0.57, "Vzz_axis": "at 80° to its shortest bond (to Ga)", "isotope": "209Bi", "quadrupole_coupling_size_MHz": 408, "highest_NQR_line_MHz": 66.1}, "P": {"Vzz_1e21_V_per_m2": 5.25, "asymmetry": 0.58}}}, "structure": {"cell": {"a": 7.42, "b": 4.454, "c": 9.801, "beta": 107.38}, "sites": [["Sr", "2e", 0.2217, 0.25, 0.3912], ["Sr", "2e", 0.2311, 0.25, 0.9805], ["Ga", "2e", 0.5094, 0.25, 0.7805], ["Bi", "2e", 0.7141, 0.25, 0.3163], ["P", "2e", 0.8285, 0.25, 0.8188]], "relaxed_in": "r²SCAN+rVV10", "starting_structure": "a calculated one from the Alexandria database"}, "ground_state": {"method": "r²SCAN+rVV10", "program": "dft", "energy_above_hull_meV_per_atom": 78, "magnetic_order": "none"}, "notes_on_the_results": {"notes": ["By Löwdin's projections, Bi's p orbital along the axis of Vzz holds 1.34 electrons, and the two across it 1.10 each on average. These counts move charge from anions to cations, so they compare only between sites with like neighbours, and to about 0.03 electron. In our tests such counts followed large changes of a gradient, but not always those of about 10%.", "At Sr1, Sr2, Ga and P, a coarser mesh of k-points may change the gradient by up to a quarter, or by 0.04 × 10²¹ V/m² where it is small."]}, "run_times": {"this_property": ["r²SCAN+rVV10 single point with electric field gradients, 2 runs (10 atoms, 800 eV cutoff): 66 s (616 k-points) and 2.2 min (1,260 k-points) on 16 vCPUs (AMD EPYC).", "r²SCAN+rVV10 single point (10 atoms, 280 k-points): 20 s on 16 vCPUs (AMD EPYC).", "Together these used 58 vCPU-minutes."]}}